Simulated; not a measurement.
{"formula": "AcBiSnO6", "space_group": "P-31c", "property": "electric field gradients and quadrupole couplings", "method": {"name": "r²SCAN", "program": "dft", "known_error": "In our tests on 74 crystals, 83 quadrupole couplings of various elements lay typically 10% from the measured ones, and within 25% four times in five, though small ones can be far off."}, "notes": ["The gradients are for atoms at rest. Vzz is the tensor's principal value of largest size. A coupling is the size of eQVzz/h, for the isotope's tabulated quadrupole moment Q (Stone, IAEA, INDC(NDS)-0833, 2021, and for Bi arXiv:2503.19488). The gradients are calculated with harder PAW data than usual, which can change the gradients at elements other than Bi by about a tenth.", "Spin–orbit coupling is left out, which can move the gradients at and beside Bi and Sn. In our tests it moved some heavy elements' by next to nothing, and Bi's in Bi₂Se₃ by over half.", "The remaining notes are on the crystal's structure and ground state.", "The gap of an oxide of Zn, Cd, In or tetravalent Sn in r²SCAN is often half the real one."], "caution": "Some of these results are doubtful; see the notes after them.", "structure": {"cell": {"a": 5.493, "c": 10.813}, "sites": [["Bi", "2c", "1/3", "2/3", 0.25], ["Ac", "2b", 0, 0, 0], ["Sn", "2d", "2/3", "1/3", 0.25], ["O", "12i", 0.0044, 0.3721, 0.6429]], "relaxed_in": "r²SCAN", "starting_structure": "a calculated one from the Alexandria database"}, "values": {"sites": {"Bi": {"Vzz_1e21_V_per_m2": 9.62, "asymmetry": 0.0, "Vzz_axis": "along c", "isotope": "209Bi", "quadrupole_coupling_size_MHz": 98.2, "highest_NQR_line_MHz": 16.4}, "Ac": {"Vzz_1e21_V_per_m2": -15.8, "asymmetry": 0.0}, "Sn": {"Vzz_1e21_V_per_m2": 3.43, "asymmetry": 0.0}, "O": {"Vzz_1e21_V_per_m2": -7.97, "asymmetry": 0.98, "isotope": "17O", "quadrupole_coupling_size_MHz": 4.93, "highest_NQR_line_MHz": 1.31}}}, "ground_state": {"method": "r²SCAN", "program": "dft", "energy_above_hull_meV_per_atom": 0, "magnetic_order": "none"}, "notes_on_the_results": {"notes": ["By Löwdin's projections, Bi's p orbital along the axis of Vzz holds 0.55 electrons, and the two across it 0.56 each on average. These counts move charge from anions to cations, so they compare only between sites with like neighbours, and to about 0.03 electron. In our tests an imbalance of under 0.2 electron followed the gradient poorly.", "Where the asymmetry is near 1, Vzz's sign and axis say little."]}, "run_times": {"this_property": ["r²SCAN single point with electric field gradients (18 atoms, 196 k-points, 800 eV cutoff): 66 s on 4 vCPUs (Intel Xeon).", "r²SCAN single point (18 atoms, 196 k-points): 36 s on 4 vCPUs (Intel Xeon).", "Together these used 6.8 vCPU-minutes."]}}